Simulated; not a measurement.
{"property": "XPS core-level shifts at a defect", "host": "bixbyite Y₂O₃", "formula": "Y2O3", "space_group": "Ia-3", "defect": "F on a site of O next to a vacancy of O", "symbol": "F_O–v_O(+1)", "charge": 1, "series": ["Core-level shifts of F in bixbyite Y₂O₃", "Core-level shifts of the host's atoms around a guest on a site of O next to a vacancy of O in bixbyite Y₂O₃"], "method": "Every value is calculated by DFT, and not measured, in the plane-wave PAW program VASP 6.6.1. The cell has 160 sites, on a lattice from r²SCAN in our DFT code, with one mean-value k-point, a cutoff of 410 eV and the PAW files F, O and Y_sv. The start is the lowest state of this charge in an earlier search of many sites, shapes and spins, in r²SCAN and HSE06. Its relaxation is in the meta-GGA r²SCAN, as a closed shell. That state's bonds, charges and core levels are used to choose at most three atoms, within 5.5 Å of the defect. On that structure, r²SCAN, the screened hybrid HSE06 and the GGA PBEsol give each one's binding energy as the difference of two total energies (ΔSCF), without and with a whole core hole. Its electron leaves the cell, the valence electrons relax, and the atoms and the other core electrons are held. The hole has no spin, and there is no spin–orbit coupling. Such an energy holds a constant of the PAW file, so only its shift is given, from a reference in the same supercell. Our own code aligns each cell with the perfect one by its far atoms' core levels, and takes out the potential of a charged defect's images, as Kumagai and Oba's point charges (Phys. Rev. B 89, 195205) in the crystal's calculated static permittivity. Bader charges are from critic2, with the smooth valence density summed in the whole density's basins, so they can differ from all-electron ones. The warm-ups start from neutral atoms' density, which in a charged cell draws a harmless warning from VASP's mixer (BRMIX).", "definitions": "A positive shift is to a higher binding energy. It's that between two peaks of one sample, with one Fermi level, in the limit of few defects. A defect that moves the Fermi level also moves all the peaks together, which isn't counted. A charged defect's own potential is counted, with no screening by free carriers or by a nearby defect of the other sign. The initial-state part is from the Kohn–Sham core level in the ground state, and the screening part is the rest, which is negative where the electrons screen the hole better than at the reference. The final state is the one that an SCF with a closed shell reached, and there are no satellites, widths or intensities. Few atoms lie beside a dilute defect, so a shift doesn't show that its peak could be seen. A small v is a vacancy.", "lab_check": "This method missed its lab check, whose mark was a mean miss of 25%. On 36 shifts of a host's atom with one or two known bonds changed, r²SCAN's mean miss was 0.63 eV, or 56% of the measured shifts' mean size (59% in HSE06 and 52% in PBEsol). Of the 34 that were measured at 0.3 eV or more, it gave 33 the right sign and 1 almost no shift, but it gave the smaller shift of Si–H in silicon the wrong sign. All are lines of O, C, Si, Ge or As, so no metal's line was checked, and none was measured at a lone defect in a bulk crystal. They are of the same bond at a surface, at an interface or in a film, where its strain, screening and charge differ. Our shift was too large in 13 of the 14 where our defect was charged (mostly O–H), and too small in 15 of the 22 where it was neutral. On 6 shifts between two forms of a guest, mostly in heavily doped or implanted samples, r²SCAN's mean miss was 2.55 eV (89%), with every sign right. Most of that miss is from two shifts in SiO₂ between forms of opposite charge, which it made about 2.5 times too large.", "known_error": "In our tests in r²SCAN, a cell about twice as large moved 35 shifts at 16 charged defects by a mean 0.02 eV (1.5% of their mean size) and at most 0.08, and 12 shifts at 6 neutral ones by a mean 0.04 eV (6%) and at most 0.15, at a deep defect in silicon. A cutoff of 600 eV with harder PAW files for the light elements moved 20 shifts by a mean 0.01 eV (0.7%). Like atoms' core levels in the perfect cells differ by up to 0.04 eV, and mostly by under 0.01, so a shift of under 0.1 eV means little. Searching 61 defects again, with three times the random moves, found a lower state at 7 of their 183 stable charges (4%).", "lines": [{"line": "F 1s", "atom": "F1", "which": "the defect's own F", "neighbours_in_r²SCAN": "4 Y at 2.35 to 2.41 Å and 4 O at 2.83 to 2.89 Å", "Bader_charge_in_r²SCAN_e": -0.89, "against": "the line of F_O(+1) in the same crystal", "shift_eV": {"r²SCAN": -0.28, "HSE06": -0.3, "PBEsol": -0.25}, "agreement_between_methods": "The three methods agree on the sign. They span 0.05 eV, or 18% of their mean size.", "parts_in_r²SCAN_eV": {"initial_state": -0.08, "screening": -0.2}, "alignment_and_images_included_in_r²SCAN_eV": -0.03, "reference_sites_in_r²SCAN": [{"neighbours": "4 Y at 2.35 to 2.48 Å and 5 O at 2.87 to 3.02 Å", "Bader_charge_e": -0.86}]}, {"line": "Y 3d", "atom": "Y2", "which": "the Y whose bonds the defect changes most, or one of several such, which is on or near a site of its own, 2.3 Å from the nearest part of the defect", "neighbours_in_r²SCAN": "4 O at 2.22 to 2.30 Å and 1 F at 2.35 Å", "Bader_charge_in_r²SCAN_e": 1.38, "against": "the line of Y on the same kind of site in the perfect crystal", "shift_eV": {"r²SCAN": 0.07, "HSE06": 0.06, "PBEsol": 0.15}, "shift_from_the_mean_line_of_all_its_sites_eV": {"r²SCAN": 0.05, "HSE06": 0.03, "PBEsol": 0.12}, "agreement_between_methods": "The three methods don't settle the sign, as at least one is within 0.1 eV of zero. They span 0.09 eV.", "parts_in_r²SCAN_eV": {"initial_state": 0.57, "screening": -0.5}, "alignment_and_images_included_in_r²SCAN_eV": 0.21, "reference_sites_in_r²SCAN": [{"share": 0.25, "neighbours": "6 O at 2.28 Å", "Bader_charge_e": 2.21, "shift_from_the_mean_eV": 0.08}, {"is_this_atom's": true, "share": 0.75, "neighbours": "6 O at 2.25 to 2.33 Å", "Bader_charge_e": 2.2, "shift_from_the_mean_eV": -0.03}]}, {"line": "O 1s", "atom": "O16", "which": "of the O at and around the defect, the one with the largest initial-state shift, which is on or near a site of its own, 2.9 Å from the nearest part of the defect", "neighbours_in_r²SCAN": "4 Y at 2.22 to 2.32 Å", "Bader_charge_in_r²SCAN_e": -1.47, "against": "the line of O in the perfect crystal", "shift_eV": {"r²SCAN": 0.38, "HSE06": 0.38, "PBEsol": 0.4}, "agreement_between_methods": "The three methods agree on the sign. They span 0.02 eV, or 5% of their mean size.", "parts_in_r²SCAN_eV": {"initial_state": 0.45, "screening": -0.07}, "alignment_and_images_included_in_r²SCAN_eV": 0.2, "reference_sites_in_r²SCAN": [{"neighbours": "4 Y at 2.25 to 2.33 Å", "Bader_charge_e": -1.47}]}], "structure_in_r²SCAN": {"shape": "One F lies on a 4-fold site of O, with 4 Y at 2.35 to 2.41 Å and 4 O at 2.83 to 2.89 Å. A 4-fold site of O is empty, 3.14 Å from the F.", "largest_force_eV_per_Å": 0.02, "triplet_above_the_closed_shell_at_this_structure_and_k_point_eV": 0.95, "nearest_and_most_shifted_atoms": {"columns": "atom, x, y and z (Å from the defect's middle), Bader charge (e), and initial-state shift (eV; F 1s, O 1s and Y 3d) from its own site in the perfect crystal, or for one of the defect's own atoms from its reference", "rows": ["F1 1.053 1.166 -0.016 -0.89 -0.08", "Y2 -0.044 -0.037 -1.710 +1.38 +0.57", "Y3 0.027 -2.691 1.432 +2.04 +0.29", "Y4 -2.710 -0.290 1.438 +1.97 +0.21", "Y5 2.717 0.299 1.460 +2.21 +0.55", "Y6 -2.356 -2.697 -1.272 +2.09 +0.29", "Y7 2.356 2.715 -1.303 +2.20 +0.43", "Y8 -0.064 2.710 1.457 +2.21 +0.50", "O9 1.495 1.273 -2.805 -1.46 +0.38", "O10 3.865 1.586 -0.080 -1.47 +0.33", "O11 1.478 3.980 0.349 -1.47 +0.31", "O12 -1.387 -1.602 2.843 -1.48 +0.29", "O13 -1.498 -3.991 0.354 -1.48 +0.30", "O14 -3.902 -1.610 -0.080 -1.48 +0.25", "O15 1.372 1.593 2.820 -1.47 +0.35", "O16 -1.495 -1.277 -2.836 -1.47 +0.45", "O17 3.928 3.703 -2.421 -1.46 +0.36", "O18 -1.057 4.147 2.775 -1.46 +0.37"]}, "references": {"F_O(+1)": "One F lies on a 4-fold site of O, with 4 Y at 2.35 to 2.48 Å and 5 O at 2.87 to 3.02 Å."}, "primitive_cell_Å": ["5.3045 5.3045 5.3045", "5.3045 -5.3045 -5.3045", "-5.3045 5.3045 -5.3045"], "supercell_matrix": [[-1, 1, 0], [0, -1, 1], [1, 2, 1]], "nearest_image_Å": 15}, "run_times": ["r²SCAN relaxation in VASP, with core levels and a triplet's single point, 2 runs (159 to 160 atoms): 1,728 to 1,857 s each on 16 vCPUs (AMD EPYC).", "r²SCAN relaxation of the perfect cell in VASP, with core levels and Bader charges (160 atoms): 566 s on 16 vCPUs (AMD EPYC).", "r²SCAN single point in VASP, and its Bader charges in critic2, 3 runs (159 to 160 atoms): 420 to 779 s each on 16 vCPUs (AMD EPYC, Intel Xeon).", "r²SCAN single points without a core hole and with each, in VASP, from a semilocal warm-up, 4 runs (159 to 160 atoms): 897 to 3,636 s each on 16 vCPUs (AMD EPYC).", "HSE06 single point without a core hole, in VASP, from a semilocal warm-up, 3 runs (159 to 160 atoms): 2,749 to 3,844 s each on 16 vCPUs (AMD EPYC).", "HSE06 single point with a core hole, in VASP, from a semilocal warm-up, 7 runs (159 to 160 atoms): 2,805 to 4,435 s each on 16 vCPUs (AMD EPYC, Intel Xeon).", "PBEsol single points without a core hole and with each, in VASP, from a semilocal warm-up, 4 runs (159 to 160 atoms): 494 to 1,552 s each on 16 vCPUs (AMD EPYC).", "PBEsol single point without a core hole, in VASP, from a semilocal warm-up (160 atoms): 256 s on 16 vCPUs (AMD EPYC)."]}